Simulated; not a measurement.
{"formula": "Mg6Ni16Si7", "space_group": "Fm-3m", "property": "optical response and colour of a metal", "method": {"name": "r²SCAN", "program": "dft", "known_error": "In our tests on 21 metals, its reflectance near 633 nm missed the measured one by 4 percentage points in the median, but by 19 to 28 in copper, TiN and AuAl₂, and in an earlier test by 38 in VN."}, "notes": ["The spectrum is that of independent particles, without local fields or spin–orbit coupling. The free electrons' damping isn't calculated, but taken as 0.1 eV. The transitions between bands are smeared by 0.1 eV, and their lifetimes, which would smooth peaks and dips, are left out.", "A reflectance is a flat surface's at normal incidence, and the colour is that of its mirror reflection in daylight. They and ε are means over polarisations. The film is free-standing and has that mean ε, and the sunlight is AM1.5G. The sphere is far smaller than the wavelength, and a value for a range is a mean over photon energy.", "The lowest plasmon is taken as the first energy at which ε₁ rises through zero with an ε₂ under 2, or under 5 if that zero is sharp. The strongest peak of energy loss can lie far higher. Over 8 eV ε₁ often grazes zero, so the plasmon can be many eV wide, and another zero could have counted. Its energy hasn't been tested against measurement."], "values": {"unscreened_plasma_energy_of_free_electrons_eV": 2.42, "lowest_plasmon_eV": 19.93, "interband_onset_eV": null, "reflectance_percent": {"450 nm": 50, "550 nm": 59, "633 nm": 64, "650 nm": 65}, "permittivity_at_633_nm": {"ε1": -9.5, "ε2": 16}, "interband_ε2": {"0.5 eV": 90, "0.75 eV": 70, "1 eV": 50, "1.25 eV": 31, "1.5 eV": 28, "2 eV": 16, "3 eV": 8.4, "5 eV": 7.2}, "plasmonic_quality_−ε1/ε2_at_633_nm": 0.57, "colour_CIELAB": {"L*": 81, "a*": 1, "b*": 9, "C*": 9}, "sunlight_absorbed_by_an_opaque_piece_percent": 37, "daylight_through_a_10_nm_film_percent": 31, "absorption_of_a_small_sphere_in_water_um2_per_um3": {"400 to 700 nm": 23, "700 to 1350 nm": 4.4}, "mean_interband_ε2_from_800_to_2500_nm": 51}, "structure": {"cell": {"a": 11.206}, "sites": [["Mg", "24e", 0.2951, 0, 0], ["Ni", "32f", 0.118, 0.118, 0.118], ["Ni", "32f", 0.3314, 0.3314, 0.3314], ["Si", "4a", 0, 0, 0], ["Si", "24d", 0, 0.25, 0.25]], "relaxed_in": "r²SCAN", "starting_structure": "a calculated one from the Materials Project"}, "ground_state": {"method": "r²SCAN", "program": "dft", "energy_above_hull_meV_per_atom": 0, "magnetic_order": "none"}, "notes_on_the_results": {"notes": ["The mean ε₁ first rises through zero at 3.27 eV, but with an ε₂ of 8.3 that is too damped to count as a plasmon. The lowest zero that is sharp, or has little loss, is the plasmon at 19.93 eV.", "Up to 8 eV, the mean ε₂ of the transitions between bands has a local peak of 10 at 4.3 eV. It is already over 1 at 0.3 eV, the lowest energy that is looked at, so no onset is given. A clear window, in which it stays under 1 just above the plasmon, is looked for only where the plasmon lies under 5 eV.", "The absorption of a small sphere of it in water has no strong, clear peak between 0.5 and 5 eV, but rises to 67 μm² per μm³ by 5 eV. The sphere's plasmon needs ε₁ near −3.5 and a small ε₂."]}, "run_times": {"this_property": ["r²SCAN single point with independent-particle optics (29 atoms, 6×6×6 k-mesh, 193 empty bands): 16 min on 16 vCPUs (AMD EPYC)."]}}